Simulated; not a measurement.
{"formula": "C12H12CoS", "space_group": "C2", "property": "band gap under pressure", "method": {"name": "r²SCAN+rVV10, from cells of slightly less and more volume with the shape and atoms relaxed, at 0 K", "program": "dft", "known_error": "In our tests of r²SCAN on nine mostly stiff crystals without moments, the gap's dE/d ln V was on average 1.0 eV from the measured one and its dE/dP 7 meV per GPa, though a soft crystal's error per GPa can be many times that."}, "notes": ["Its molecules, chains or layers are only weakly bound to one another, so the modulus, and any slope per GPa, is rough."], "caution": "Some of these results are doubtful; see the notes after them.", "values": {"gap_slope_with_pressure_meV_per_GPa": -19.2, "gap_slope_with_log_volume_eV": 0.23, "least_direct_gap_slope_with_log_volume_eV": 0.06, "hydrostatic_bulk_modulus_GPa": 12.1}, "structure": {"cell": {"a": 16.282, "b": 5.898, "c": 11.694, "beta": 117.72}, "sites": [["Co", "4c", 0.0453, 0.0092, 0.4432], ["C", "4c", 0.041, 0.1405, 0.2792], ["C", "4c", 0.0524, 0.3199, 0.3673], ["C", "4c", 0.0643, 0.6595, 0.9221], ["C", "4c", 0.1175, 0.9872, 0.3385], ["C", "4c", 0.1344, 0.275, 0.4835], ["C", "4c", 0.1743, 0.0701, 0.4656], ["C", "4c", 0.1845, 0.9385, 0.7491], ["C", "4c", 0.1899, 0.1536, 0.802], ["C", "4c", 0.1503, 0.5829, 0.0383], ["C", "4c", 0.1559, 0.3711, 0.0943], ["C", "4c", 0.2625, 0.7984, 0.8013], ["C", "4c", 0.2714, 0.223, 0.9075], ["H", "4c", 0.0176, 0.1212, 0.8155], ["H", "4c", 0.0062, 0.4614, 0.3513], ["H", "4c", 0.0078, 0.5378, 0.8938], ["H", "4c", 0.0402, 0.8218, -0.0596], ["H", "4c", 0.1286, 0.8344, 0.2965], ["H", "4c", 0.0775, 0.6858, 0.8396], ["H", "4c", 0.1306, 0.2662, 0.76], ["H", "4c", 0.0959, 0.2595, 0.0553], ["H", "4c", 0.1609, 0.376, 0.5703], ["H", "4c", 0.2354, 0.9874, 0.5387], ["H", "4c", 0.2592, 0.6322, 0.7598], ["H", "4c", 0.2743, 0.3886, 0.9499], ["S", "4c", 0.083, 0.8204, 0.6196]], "relaxed_in": "r²SCAN+rVV10", "starting_structure": "a measured one from the Crystallography Open Database"}, "ground_state": {"method": "r²SCAN+rVV10", "program": "dft", "energy_above_hull_meV_per_atom": 180, "band_gap_eV": 1.32, "magnetic_order": "none"}, "notes_on_the_results": {"notes": ["With 2% less and more volume (steps of 0.02 in ln V), and the shape and atoms relaxed, the pressure changes by +0.27 and −0.22 GPa, which is a bulk modulus of 12.1 GPa. Each 1% of volume changes a by 0.21%, b by 0.49% and c by 0.46%, and the angles too.", "The r²SCAN+rVV10 gap changes by −4 meV when squeezed and by +5 meV when stretched, so dE/d ln V is 0.23 eV and dE/dP is −19.2 meV per GPa.", "The least direct gap changes by −1 meV when squeezed and by +2 meV when stretched, so its dE/d ln V is 0.06 eV and its dE/dP is −5.3 meV per GPa.", "A slope of under 1 eV in the volume is within the method's error, so even its sign is unsure.", "The remaining notes are on the crystal's structure and ground state.", "The crystal's relaxation moved far from the starting structure.", "Its volume ends 6% smaller and its cell's a ends 6% shorter than in the measured structure from which it began. The calculation leaves out thermal and zero-point expansion.", "In our tests on crystals of molecules, so narrow a gap in r²SCAN+rVV10 was typically 40 to 50% narrower than HSE06's."]}, "run_times": {"this_property": ["r²SCAN+rVV10 relaxation in a fixed cell, 9 runs (52 atoms, 100 k-points): from 26 s (4 steps) to 2.5 min (8 steps) on 16 vCPUs, summing to 11 min.", "r²SCAN+rVV10 single point with band energies, 3 runs (52 atoms, 24 k-points, bands at 50 k-points): 18 to 42 s each on 16 vCPUs, summing to 91 s.", "Together these used 3.4 vCPU-hours."]}}